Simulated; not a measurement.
{"formula": "HfNb2As", "space_group": "Cmcm", "property": "relaxed structure and formation energy", "method": {"name": "r²SCAN", "program": "dft", "known_error": "On compounds other than oxides and halides in our tests, it missed measured formation enthalpies by 0.06 eV per atom and volumes by 1.6% on average. Its competing phases and elements may have used any of our builds. Put on one zero, their energies agreed within 0.13 meV per atom in nine of ten, but about one magnetic run in fifty ended in another state."}, "notes": ["A learned potential took the relaxation's first steps, and DFT finished it. No distortion of lower symmetry was looked for, except any that an order of spins or orbitals brings, so the crystal may be unstable against one.", "The values with spin–orbit coupling rest on a further run, with no atom moved. All the others leave it out.", "The hull is built from a list of measured and predicted phases of these elements, in the same method. Most of those were relaxed by a learned potential and then loosely by DFT, which in a few left the potential's cell as it was.", "In our tests the cohesive energies of 22 transition metals missed by 0.4 eV per atom on average, and a compound carries its elements' errors in proportion.", "The states at the Fermi level are averaged over about 0.1 eV.", "Our list of phases has no other structure of this formula, so none was compared."], "structure": {"cell": {"a": 3.552, "b": 10.037, "c": 8.235}, "sites": [["Hf", "4c", 0, 0.0389, 0.25], ["Nb", "8f", 0, 0.3537, 0.0515], ["As", "4c", 0, 0.7531, 0.25]], "relaxed_in": "r²SCAN", "before_relaxation": {"source": "a calculated one from the Alexandria database", "space_group": "Cmcm", "cell": {"a": 3.567, "b": 10.074, "c": 8.238}, "sites": [["Hf", "4c", 0, 0.0388, 0.25], ["Nb", "8f", 0, 0.3552, 0.0517], ["As", "4c", 0, 0.7526, 0.25]]}}, "values": {"formation_energy_eV_per_atom": -0.625, "energy_above_hull_meV_per_atom": 42, "cohesive_energy_eV_per_atom": 6.15, "band_gap_eV": 0.0, "states_at_fermi_level_per_eV_per_atom": 0.43, "unenhanced_sommerfeld_coefficient_mJ_per_K2_per_mol_of_atoms": 1.02, "density_g_per_cm3": 9.94, "volume_Å3_per_atom": 18.35, "magnetic_order": "none", "formation_energy_with_spin_orbit_eV_per_atom": -0.626, "band_gap_with_spin_orbit_eV": 0.0, "states_at_fermi_level_with_spin_orbit_per_eV_per_atom": 0.44, "dimensions_of_bonding": 3, "is_polar": false, "nearest_neighbours_Å": {"Nb–As": 2.62, "Hf–As": 2.79}, "neighbours": {"Hf": "3 As (2 at 2.79 and 1 at 2.87 Å), 10 Nb (4 at 3.05, 4 at 3.24 and 2 at 3.56 Å) and 2 Hf at 3.55 Å", "Nb": "3 As (2 at 2.62 and 1 at 2.70 Å), 6 Nb at 2.86 to 3.55 Å and 5 Hf (2 at 3.05, 2 at 3.24 and 1 at 3.56 Å)", "As": "6 Nb (4 at 2.62 and 2 at 2.70 Å) and 3 Hf (2 at 2.79 and 1 at 2.87 Å)"}, "lowest_mixture_of_other_formulas": [{"formula": "HfNbAs", "space_group": "Pnma", "share_of_atoms": 0.75, "formation_energy_eV_per_atom": -0.89, "structure_is_by_analogy": true}, {"formula": "Nb", "share_of_atoms": 0.25}], "energy_above_that_mixture_meV_per_atom": 42}, "notes_on_the_results": {"notes": ["Through its 3 As, Hf shares edges with 2 Nb, and corners with 6 Hf (Hf–As–Hf 79 to 140°) and 14 Nb. Through its 3 As, Nb shares edges with 1 Hf and 3 Nb, and corners with 7 Hf and 9 Nb (Nb–As–Nb 86 to 137°).", "The formation energy is relative to hcp Hf, bcc Nb and black As (not its usual form).", "No lower state came from starting with parallel spins."]}, "run_times": {"relaxation_and_ground_state": ["The learned potential PET-MAD, first guess at the structure, which DFT may not use (8 atoms): 12 s on 4 vCPUs (AMD EPYC).", "r²SCAN single point, 5 runs (8 atoms): from 13 s (240 k-points, light settings) to 28 s (600 k-points) on 4 vCPUs (AMD EPYC), summing to 98 s.", "r²SCAN relaxation (8 atoms, 240 k-points, 7 steps): 12 s on 16 vCPUs (AMD EPYC).", "r²SCAN single point with band energies (8 atoms, 288 k-points, bands at 274 k-points): 14 s on 16 vCPUs (AMD EPYC).", "r²SCAN single point with density of states (8 atoms, 144 k-points, 1,152-point k-mesh for the density of states): 26 s on 4 vCPUs (AMD EPYC).", "r²SCAN+SOC single point with density of states (8 atoms, 144 k-points, 1,152-point k-mesh for the density of states): 22 s on 16 vCPUs (AMD EPYC).", "Together these used 22 vCPU-minutes."]}}